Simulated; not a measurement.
{"formula": "Ir7Zn5B3", "space_group": "Pmma", "property": "electric field gradients and quadrupole couplings", "method": {"name": "r²SCAN", "program": "dft", "known_error": "These runs use's own PAW data, which differ from the ground state's."}, "notes": ["The gradients are for atoms at rest. Vzz is the tensor's principal value of largest size. A coupling is the size of eQVzz/h, for the isotope's tabulated quadrupole moment Q (Stone, IAEA, INDC(NDS)-0833, 2021). A site's number counts its element's sites in the structure's order.", "Spin–orbit coupling is left out, which can move the gradients at and beside Ir. In our tests it moved some heavy elements' by next to nothing, and Bi's in Bi₂Se₃ by over half."], "caution": "Some of these results are doubtful; see the notes after them.", "values": {"sites": {"Ir1": {"Vzz_1e21_V_per_m2": 9.27, "asymmetry": 0.46, "Vzz_axis": "at 82° to its shortest bond (to B)", "isotope": "191Ir", "quadrupole_coupling_size_MHz": 183, "highest_NQR_line_MHz": 94.6}, "Ir2": {"Vzz_1e21_V_per_m2": 13.4, "asymmetry": 0.17, "Vzz_axis": "along c", "isotope": "191Ir", "quadrupole_coupling_size_MHz": 264, "highest_NQR_line_MHz": 133}, "Ir3": {"Vzz_1e21_V_per_m2": -16.9, "asymmetry": 0.6, "Vzz_axis": "along b", "isotope": "191Ir", "quadrupole_coupling_size_MHz": 334, "highest_NQR_line_MHz": 177}, "Ir4": {"Vzz_1e21_V_per_m2": 18.5, "asymmetry": 0.33, "Vzz_axis": "at 69° to its shortest bond (to B)", "isotope": "191Ir", "quadrupole_coupling_size_MHz": 365, "highest_NQR_line_MHz": 186}, "Ir5": {"Vzz_1e21_V_per_m2": 7.21, "asymmetry": 0.63, "Vzz_axis": "along c", "isotope": "191Ir", "quadrupole_coupling_size_MHz": 142, "highest_NQR_line_MHz": 75.7}, "Zn1": {"Vzz_1e21_V_per_m2": -3.59, "asymmetry": 0.66, "isotope": "67Zn", "quadrupole_coupling_size_MHz": 10.6, "highest_NQR_line_MHz": 2.96}, "Zn2": {"Vzz_1e21_V_per_m2": -1.58, "asymmetry": 0.34, "isotope": "67Zn", "quadrupole_coupling_size_MHz": 4.65, "highest_NQR_line_MHz": 1.37}, "Zn3": {"Vzz_1e21_V_per_m2": -2.99, "asymmetry": 0.11, "isotope": "67Zn", "quadrupole_coupling_size_MHz": 8.83, "highest_NQR_line_MHz": 2.64}, "B1": {"Vzz_1e21_V_per_m2": -0.31, "asymmetry": 0.24, "isotope": "11B", "quadrupole_coupling_size_MHz": 0.305, "highest_NQR_line_MHz": 0.154}, "B2": {"Vzz_1e21_V_per_m2": 0.54, "asymmetry": 0.1, "isotope": "11B", "quadrupole_coupling_size_MHz": 0.528, "highest_NQR_line_MHz": 0.265}}}, "structure": {"cell": {"a": 11.151, "b": 2.847, "c": 11.759}, "sites": [["Ir", "2a", 0, 0, 0], ["Ir", "2e", 0.25, 0, 0.0237], ["Ir", "2e", 0.25, 0, 0.6809], ["Ir", "4i", 0.0813, 0, 0.2218], ["Ir", "4i", 0.1241, 0, 0.4628], ["Zn", "2f", 0.25, 0.5, 0.3126], ["Zn", "4j", 0.0485, 0.5, 0.6368], ["Zn", "4j", 0.1316, 0.5, 0.8459], ["B", "2f", 0.25, 0.5, 0.5371], ["B", "4j", 0.1177, 0.5, 0.0926]], "relaxed_in": "r²SCAN", "starting_structure": "a calculated one from the Materials Project"}, "ground_state": {"method": "r²SCAN", "program": "dft", "energy_above_hull_meV_per_atom": 0, "magnetic_order": "none"}, "notes_on_the_results": {"notes": ["At Ir1, a coarser mesh of k-points changes the gradient by 6%.", "At Ir5, a coarser mesh of k-points changes the gradient by 8%.", "By Löwdin's projections in the DFT code, Ir2's d orbitals hold 8.02 electrons, and dxy + dx²−y² − (dxz + dyz)/2 − dz² is −0.38, with z along the axis of Vzz; Ir3's d orbitals hold 8.32 electrons, and dxy + dx²−y² − (dxz + dyz)/2 − dz² is +0.18, with z along the axis of Vzz; Ir4's d orbitals hold 8.22 electrons, and dxy + dx²−y² − (dxz + dyz)/2 − dz² is −0.31, with z along the axis of Vzz. These counts move charge from anions to cations, so they compare only between sites with like neighbours, and to about 0.03 electron. A positive imbalance makes Vzz more positive, but uneven p orbitals, which aren't counted, often outweigh it.", "The gradient at Ir1, Ir2, Ir3, Ir4 and Ir5 is less sure than the known error says.", "At Zn1, Zn2, Zn3, B1 and B2, a coarser mesh of k-points may change the gradient by up to a quarter, or by 0.04 × 10²¹ V/m² where it is small.", "The remaining notes are on the crystal's structure and ground state.", "Learned potentials relaxed some other structures of this formula and put them higher, and DFT didn't calculate them, so one may still be lower."]}, "run_times": {"this_property": ["r²SCAN single point with electric field gradients (30 atoms, 288 k-points): 4.5 min on 4 vCPUs (Intel Xeon).", "r²SCAN single point with electric field gradients on a coarser k-mesh as a check (30 atoms, 144 k-points): 71 s on 4 vCPUs (Intel Xeon).", "r²SCAN single point (30 atoms, 234 k-points): 48 s on 16 vCPUs (AMD EPYC).", "Together these used 36 vCPU-minutes."]}}